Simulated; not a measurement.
{"formula": "GaAlO3", "space_group": "Pna2_1", "property": "band gap under pressure", "method": {"name": "r²SCAN, from cells of slightly less and more volume with the shape and atoms relaxed, at 0 K", "program": "dft", "known_error": "In our tests of r²SCAN on nine mostly stiff crystals without moments, the gap's dE/d ln V was on average 1.0 eV from the measured one and its dE/dP 7 meV per GPa, though a soft crystal's error per GPa can be many times that."}, "notes": ["The remaining notes are on the crystal's structure and ground state.", "The gap in r²SCAN is typically 20 to 30% too narrow, by our tests."], "structure": {"cell": {"a": 4.94, "b": 8.513, "c": 9.063}, "sites": [["Ga", "4a", 0.1811, 0.1495, 0], ["Ga", "4a", 0.1848, 0.8421, 0.1862], ["Al", "4a", 0.1787, 0.4659, 0.2016], ["Al", "4a", 0.1888, 0.1576, 0.4093], ["O", "4a", 0.0175, 0.6793, 0.0592], ["O", "4a", 0.0301, 0.3359, 0.0597], ["O", "4a", 0.0372, 0.0126, 0.5605], ["O", "4a", 0.1491, 0.8308, 0.8223], ["O", "4a", 0.1511, 0.5073, 0.7909], ["O", "4a", 0.1685, 0.155, 0.7954]], "relaxed_in": "r²SCAN", "starting_structure": "a calculated one from the Materials Project"}, "values": {"gap_slope_with_pressure_meV_per_GPa": 37.9, "gap_slope_with_log_volume_eV": -7.93, "least_direct_gap_slope_with_log_volume_eV": -7.91, "hydrostatic_bulk_modulus_GPa": 209}, "ground_state": {"method": "r²SCAN", "program": "dft", "energy_above_hull_meV_per_atom": 30, "band_gap_eV": 4.17, "magnetic_order": "none"}, "notes_on_the_results": {"notes": ["With 2% less and more volume (steps of 0.02 in ln V), and the shape and atoms relaxed, the pressure changes by +4.36 and −4.00 GPa, which is a bulk modulus of 209 GPa. Each 1% of volume changes a by 0.24%, b by 0.37% and c by 0.38%.", "The r²SCAN gap changes by +160 meV when squeezed and by −158 meV when stretched, so dE/d ln V is −7.93 eV and dE/dP is 37.9 meV per GPa.", "The least direct gap changes by +160 meV when squeezed and by −157 meV when stretched, so its dE/d ln V is −7.91 eV and its dE/dP is 37.8 meV per GPa."]}, "run_times": {"this_property": ["r²SCAN relaxation in a fixed cell, 6 runs (40 atoms, 108 k-points): from 36 s (2 steps) to 74 s (5 steps) on 16 vCPUs (AMD EPYC), summing to 5.1 min.", "r²SCAN single point with band energies, 3 runs (40 atoms, 24 k-points): from 22 s to 23 s (both of those: bands at 46 k-points) on 16 vCPUs (AMD EPYC), summing to 67 s.", "Together these used 99 vCPU-minutes."]}}